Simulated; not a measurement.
{"material": "amorphous Zn₆₀Sn₄₀ oxide", "family": "amorphous oxide semiconductors", "design": {"base": "Zn", "second": "Sn", "second_percent": 40, "third": null, "third_percent": 0, "fourth": null, "fourth_percent": 0}, "nominal_atomic_percent": {"O": 58.33, "Sn": 16.67, "Zn": 25.0}, "method": "One cell of this glass, which learned potentials quenched from the melt and DFT then relaxed. One cell's values scatter about the glass's. Springs kept the hot anions from pairing. So fast a quench leaves more disorder than a real glass has, and the composition may really crystallise or unmix. VASP then calculated the cells in r²SCAN+rVV10 at one k-point, without spin. A cell counts as relaxed if no force is over 0.15 eV/Å. A learned potential proposes how the ions follow a strain or a field, and directions in which it slides are pinned. That can leave one cell's modulus a fifth too high. The moduli are Voigt's averages, an upper bound. Neighbours are counted within 1.32 times the cation's usual distance to its three nearest anions, and their means are over the cations. The mean bond length averages each kind of bond's median. The formation energy is from the elements' crystals and molecules, whose runs had their own cutoff and k-meshes, with no correction. The electrons' responses are plain r²SCAN's. ε∞ is from our DFT code, by perturbation theory on a 3×3×3 mesh, with the cells as VASP had relaxed them. The ions' part of κ is VASP's, with Born charges from a finite field at one k-point. The spectrum is VASP's, of independent electrons on a 3×3×3 mesh, with the empty bands raised by HSE06's shift. Tauc's line is fitted where α is 30,000 to 200,000 per cm, and no gap is given where it ends well below the cells' lowest transitions. The index is at 633 nm, from our DFT code's ε∞, with that spectrum's dispersion.", "check_against_measurements": {"summary": "Against measurements on dense films and bulk glasses of oxides and oxynitrides, this method's mean error, and its root-mean-square error in a change, were: density 1% low and 5% (45 cases); Young's modulus 18% low and 21% (29 cases); index 1% high and 3% (34 cases); dielectric constant κ 3% low and 37% (76 cases); Tauc gap 13% low and 23% (31 cases, and 1 with no value). Over amorphous materials of all sorts, they were 1% high and 2% for 50 bond lengths, and 1% high and 13% for 53 coordination numbers. No formation energy or thermal conductivity was compared. Those cases had ε∞ from VASP's finite field at one k-point, so the index and κ with our DFT code's ε∞ haven't been compared with measurements.", "properties": {"density": {"bar": "met", "least_change_taken_as_resolved": "12%"}, "Young's modulus": {"bar": "missed, with an error in a change of 21% (23% among films), against a bar of 11% and 64% for predicting no change", "least_change_taken_as_resolved": "26%"}, "refractive index": {"bar": "missed, with an error in a change of 4.1% among films, against a bar of 3.5% and 19% for predicting no change", "least_change_taken_as_resolved": "7%"}, "dielectric constant κ": {"bar": "missed, with an error in a change of 37% (45% among films), against a bar of 15% and 90% for predicting no change", "least_change_taken_as_resolved": "57%"}, "mean bond length": {"bar": "missed, with an error in a change of 2.7% among films, against a bar of 2% and 22% for predicting no change", "least_change_taken_as_resolved": "4%"}, "mean coordination number": {"bar": "missed, with an error in a change of 13% (15% among films), against a bar of 10% and 69% for predicting no change", "least_change_taken_as_resolved": "17%"}}}, "atoms_in_the_cell": {"O": 60, "Sn": 17, "Zn": 26}, "density_g_per_cm3": 6.225, "youngs_modulus_gpa": 112.567, "mean_coordination": 5.023, "mean_bond_length_angstrom": 2.042, "formation_energy_ev_per_atom": -1.662, "static_dielectric_constant": 14.2, "refractive_index": 2.171, "bulk_modulus_gpa": 119.396, "shear_modulus_gpa": 41.913, "electronic_dielectric_constant": 4.393, "hse06_gap_between_levels_at_gamma_ev": 2.037, "failures": [], "structure_from_the_learned_potential": {"cubic_cell_side_angstrom": 10.781, "positions_angstrom": {"O": [[3.877, 3.003, 2.067], [7.788, 8.498, 3.839], [9.991, 4.318, 1.864], [5.953, 0.5, 7.612], [3.33, 10.265, 6.237], [3.47, 4.985, 4.329], [3.222, 7.733, 5.046], [1.069, 1.009, 0.881], [3.874, 2.237, 5.135], [8.431, 9.013, 6.465], [3.943, 0.512, 1.265], [9.76, 6.784, 8.358], [7.299, 0.536, 2.077], [1.675, 2.775, 6.772], [9.314, 1.388, 10.737], [3.766, 2.631, 9.545], [9.821, 1.625, 2.845], [6.544, 3.361, 6.547], [7.001, 8.642, 1.323], [4.652, 8.5, 0.34], [6.333, 5.502, 4.904], [1.462, 9.448, 10.686], [1.487, 3.524, 0.888], [9.441, 3.785, 7.282], [3.818, 10.387, 9.05], [0.238, 0.595, 5.891], [5.633, 8.801, 5.84], [10.28, 9.436, 3.408], [7.761, 0.846, 4.909], [10.763, 6.707, 0.562], [0.611, 1.334, 8.842], [6.745, 3.047, 9.45], [8.675, 1.095, 7.854], [5.157, 10.435, 3.369], [7.932, 6.616, 10.375], [4.946, 7.418, 3.258], [6.349, 5.597, 1.47], [3.465, 8.006, 7.92], [9.815, 9.261, 0.809], [4.851, 5.839, 9.381], [9.49, 6.14, 5.387], [2.795, 5.651, 1.725], [8.699, 6.309, 2.535], [2.265, 0.608, 3.607], [9.505, 4.018, 10.219], [0.882, 3.951, 4.072], [7.203, 5.776, 7.548], [0.32, 8.593, 6.228], [9.562, 9.605, 9.006], [6.475, 8.644, 8.652], [2.233, 8.541, 2.291], [8.634, 3.786, 4.353], [1.782, 5.941, 6.73], [7.526, 3.23, 1.538], [6.364, 0.278, 10.356], [0.708, 6.696, 3.388], [1.525, 4.627, 9.128], [4.307, 4.657, 7.084], [2.366, 6.886, 9.904], [5.923, 2.795, 3.646]], "Sn": [[5.899, 4.46, 8.39], [8.352, 5.087, 0.827], [1.483, 5.444, 0.228], [3.08, 5.92, 8.246], [0.266, 8.157, 1.997], [8.075, 4.756, 6.046], [10.5, 2.526, 1.145], [4.152, 1.409, 3.311], [7.887, 2.095, 3.363], [2.933, 6.86, 3.288], [5.005, 3.912, 5.209], [4.904, 9.58, 7.538], [10.752, 10.747, 10.176], [5.627, 10.105, 1.259], [6.837, 7.15, 2.697], [3.107, 8.749, 9.918], [10.115, 5.162, 3.673]], "Zn": [[7.253, 1.52, 6.619], [9.51, 7.81, 10.054], [8.524, 9.762, 2.275], [7.168, 9.809, 5.14], [8.69, 2.658, 8.997], [10.544, 2.073, 7.065], [2.346, 3.984, 2.815], [9.53, 8.313, 4.918], [6.113, 7.374, 10.245], [2.204, 10.443, 1.816], [1.895, 4.321, 5.679], [7.391, 1.689, 0.365], [5.191, 7.019, 5.265], [7.621, 10.368, 8.82], [10.003, 10.084, 7.046], [2.157, 8.678, 6.386], [4.093, 9.446, 4.573], [5.054, 1.28, 9.21], [2.976, 2.147, 0.44], [7.944, 7.602, 7.727], [0.176, 0.472, 3.984], [2.27, 1.107, 5.898], [10.268, 4.955, 8.667], [2.088, 2.612, 8.64], [0.082, 6.8, 6.817], [5.584, 3.95, 1.969]]}}, "structure_relaxed_by_dft": {"cubic_cell_side_angstrom": 10.766, "positions_angstrom": {"O": [[3.88, 3.005, 2.063], [7.776, 8.487, 3.838], [10.0, 4.32, 1.859], [5.965, 0.485, 7.606], [3.33, 10.256, 6.232], [3.471, 4.983, 4.326], [3.196, 7.728, 5.04], [1.056, 0.985, 0.883], [3.881, 2.232, 5.139], [8.404, 9.002, 6.472], [3.936, 0.515, 1.254], [9.756, 6.762, 8.353], [7.278, 0.543, 2.074], [1.681, 2.781, 6.768], [9.298, 1.389, 10.703], [3.798, 2.661, 9.514], [9.808, 1.627, 2.829], [6.534, 3.348, 6.547], [6.992, 8.62, 1.319], [4.63, 8.494, 0.347], [6.332, 5.499, 4.896], [1.416, 9.397, 10.624], [1.498, 3.503, 0.874], [9.43, 3.777, 7.272], [3.811, 10.384, 9.042], [0.235, 0.607, 5.865], [5.613, 8.783, 5.831], [10.27, 9.425, 3.406], [7.747, 0.839, 4.89], [10.732, 6.688, 0.563], [0.642, 1.292, 8.812], [6.765, 3.043, 9.46], [8.692, 1.092, 7.823], [5.144, 10.419, 3.361], [7.921, 6.596, 10.348], [4.932, 7.413, 3.253], [6.336, 5.598, 1.454], [3.463, 7.991, 7.91], [9.784, 9.251, 0.811], [4.844, 5.82, 9.385], [9.472, 6.136, 5.384], [2.788, 5.635, 1.727], [8.688, 6.302, 2.534], [2.271, 0.626, 3.606], [9.517, 4.004, 10.211], [0.88, 3.944, 4.074], [7.193, 5.748, 7.56], [0.306, 8.608, 6.224], [9.528, 9.585, 8.991], [6.442, 8.616, 8.648], [2.219, 8.526, 2.256], [8.626, 3.778, 4.354], [1.777, 5.948, 6.729], [7.528, 3.236, 1.537], [6.36, 0.265, 10.34], [0.706, 6.687, 3.382], [1.536, 4.607, 9.117], [4.306, 4.659, 7.077], [2.372, 6.869, 9.903], [5.922, 2.799, 3.644]], "Sn": [[5.882, 4.434, 8.397], [8.352, 5.085, 0.821], [1.475, 5.432, 0.231], [3.076, 5.914, 8.239], [0.247, 8.142, 1.992], [8.061, 4.751, 6.042], [10.488, 2.524, 1.128], [4.158, 1.417, 3.311], [7.882, 2.098, 3.354], [2.924, 6.856, 3.279], [5.0, 3.911, 5.209], [4.894, 9.559, 7.531], [10.724, 10.724, 10.158], [5.621, 10.087, 1.255], [6.824, 7.139, 2.699], [3.091, 8.743, 9.905], [10.1, 5.155, 3.673]], "Zn": [[7.256, 1.514, 6.602], [9.492, 7.805, 10.04], [8.51, 9.763, 2.283], [7.145, 9.791, 5.138], [8.698, 2.649, 8.979], [10.535, 2.087, 7.035], [2.337, 3.97, 2.813], [9.508, 8.314, 4.921], [6.089, 7.345, 10.246], [2.201, 10.434, 1.825], [1.9, 4.328, 5.677], [7.374, 1.69, 0.358], [5.169, 7.006, 5.266], [7.605, 10.339, 8.795], [9.964, 10.11, 7.036], [2.141, 8.679, 6.391], [4.076, 9.435, 4.564], [5.052, 1.27, 9.202], [2.995, 2.152, 0.427], [7.924, 7.581, 7.733], [0.184, 0.478, 3.964], [2.267, 1.11, 5.897], [10.275, 4.94, 8.649], [2.093, 2.595, 8.633], [0.074, 6.811, 6.803], [5.58, 3.957, 1.97]]}}, "run_times": ["r²SCAN response to a field in our DFT code, 4 runs (101 to 103 atoms): 27 to 33 s each on one H100."]}